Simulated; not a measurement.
{"formula": "Zr5Ru6Zn", "space_group": "Immm", "property": "Mössbauer parameters", "of": {"nucleus": "99Ru"}, "method": {"name": "r²SCAN", "program": "dft", "known_error": "In our tests its isomer shifts missed 11 measured ones by 0.06 mm/s on average, of a range of 1.9."}, "notes": ["The parameters are for atoms at rest. Velocities are for the γ ray of 89.4 keV. The coupling is eQVzz, for the excited level's tabulated quadrupole moment Q of +231 mb (Stone, IAEA, INDC(NDS)-0833, 2021). A site's number counts its element's sites in the structure's order.", "The isomer shift is against Ru metal, from the density at the nucleus by a straight line that is fitted to the measured shifts of 11 sites. Four of those are complex ions, which we calculated in salts of our own choice. We haven't compared this nucleus's calculated couplings with measured ones."], "values": {"sites": {"Ru1": {"isomer_shift_mm_per_s": -0.19, "quadrupole_coupling_mm_per_s": 0.4, "Vzz_1e21_V_per_m2": 5.22, "asymmetry": 0.72, "Vzz_axis": "along c"}, "Ru2": {"isomer_shift_mm_per_s": -0.14, "quadrupole_coupling_mm_per_s": -0.29, "Vzz_1e21_V_per_m2": -3.69, "asymmetry": 0.57, "Vzz_axis": "along its bonds to Zn and Zr"}}, "mean_isomer_shift_mm_per_s": -0.16}, "structure": {"cell": {"a": 4.538, "b": 6.471, "c": 13.599}, "sites": [["Zr", "2a", 0, 0, 0], ["Zr", "4i", 0, 0, 0.3453], ["Zr", "4j", 0.5, 0, 0.1699], ["Ru", "4h", 0, 0.2581, 0.5], ["Ru", "8l", 0, 0.2479, 0.1675], ["Zn", "2d", 0.5, 0, 0.5]], "relaxed_in": "r²SCAN", "starting_structure": "a guess, made by putting other elements into another crystal's structure, and relaxing or resizing it with learned potentials"}, "ground_state": {"method": "r²SCAN", "program": "dft", "energy_above_hull_meV_per_atom": 0, "magnetic_order": "none"}, "notes_on_the_results": {"notes": ["By Löwdin's projections, Ru1's d orbitals hold 7.54 electrons, and dxy + dx²−y² − (dxz + dyz)/2 − dz² is +0.07, with z along the axis of Vzz; Ru2's d orbitals hold 7.48 electrons, and dxy + dx²−y² − (dxz + dyz)/2 − dz² is −0.05, with z along the axis of Vzz. These counts move charge from anions to cations, so they compare only between sites with like neighbours, and to about 0.03 electron. A positive imbalance makes Vzz more positive, but uneven p orbitals, which aren't counted, often outweigh it."]}, "run_times": {"this_property": ["r²SCAN single point with electric field gradients, 2 runs (12 atoms): 12 s (480 k-points) and 17 s (960 k-points) on 16 vCPUs (AMD EPYC).", "r²SCAN single point (12 atoms, 480 k-points): 13 s on 16 vCPUs (AMD EPYC).", "Together these used 11 vCPU-minutes."]}}